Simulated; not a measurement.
{"material": "amorphous Ge₂₃Sb₂₃Se₅₄", "nominal_atomic_percent": {"Ge": 23.0, "Sb": 23.0, "Se": 54.0}, "how_its_cells_were_made": "A learned potential (a NEP) cooled 6 melts of about 100 atoms (starting temperature 1200 K) at 0.7 K/ps, under 0.3 GPa, and another, PET-MAD, annealed them. VASP, in r²SCAN+rVV10 without spin, then relaxed each glass's atoms and volume at 0 K. The melts were cooled under a load, which was chosen to bring six trial glasses near their measured densities. So fast a quench leaves more disorder than a real glass has, and the composition may really crystallise or unmix.", "cell": "Number 3 of 6. One cell's values scatter about the glass's.", "atoms_in_the_cell": {"Ge": 22, "Sb": 22, "Se": 52}, "structure": {"method": "A learned potential's quench, last relaxed in r²SCAN+rVV10 by our DFT code.", "cubic_cell_side_angstrom": 14.135, "positions_angstrom": {"Ge": [[4.34, 1.98, 11.39], [8.66, 12.36, 3.99], [5.47, 6.15, 5.42], [0.97, 14.09, 7.17], [10.2, 6.17, 14.08], [3.24, 13.99, 10.45], [11.2, 10.4, 2.22], [4.51, 11.72, 2.91], [7.53, 6.19, 2.26], [11.04, 9.74, 12.39], [5.59, 13.95, 2.99], [0.99, 2.53, 9.79], [0.68, 2.29, 2.11], [6.45, 4.15, 1.02], [10.1, 3.6, 11.34], [9.21, 3.38, 3.77], [5.8, 2.82, 5.47], [0.63, 7.16, 8.64], [2.84, 7.93, 11.62], [5.9, 13.18, 9.99], [8.88, 6.15, 9.95], [1.17, 12.86, 3.7]], "Sb": [[12.51, 5.24, 5.96], [4.07, 0.11, 0.64], [4.74, 5.29, 9.77], [4.57, 11.04, 13.14], [9.53, 10.88, 0.17], [6.02, 9.14, 11.5], [13.44, 13.34, 9.28], [12.54, 2.26, 13.75], [4.53, 12.87, 6.37], [10.19, 13.97, 10.6], [8.49, 12.21, 7.53], [10.8, 9.77, 5.79], [5.95, 10.15, 1.36], [1.83, 5.5, 2.67], [10.95, 7.83, 9.46], [3.39, 2.17, 2.58], [2.26, 5.75, 7.03], [13.4, 12.3, 13.86], [1.52, 10.02, 6.32], [11.69, 1.33, 5.21], [12.71, 4.12, 1.9], [4.21, 7.9, 1.07]], "Se": [[11.73, 7.5, 12.69], [9.6, 5.65, 3.41], [8.61, 5.28, 12.26], [13.13, 10.75, 11.82], [13.03, 5.45, 8.53], [4.56, 10.65, 5.07], [11.02, 12.3, 3.73], [10.92, 13.07, 14.05], [7.01, 2.69, 3.08], [9.83, 3.03, 6.04], [6.1, 3.17, 10.2], [4.71, 6.49, 12.18], [7.71, 13.04, 1.98], [3.9, 4.35, 1.0], [8.23, 10.3, 5.19], [13.91, 11.6, 5.22], [0.51, 6.65, 5.23], [2.78, 0.15, 4.67], [8.04, 13.94, 5.66], [3.83, 9.38, 10.02], [12.37, 4.03, 11.85], [4.1, 7.55, 6.84], [8.0, 0.26, 9.12], [13.72, 2.92, 5.63], [9.57, 4.0, 9.08], [2.59, 7.95, 3.04], [11.68, 1.13, 8.91], [13.41, 10.37, 1.47], [0.97, 2.13, 13.88], [0.11, 5.99, 0.84], [9.96, 7.63, 7.01], [10.7, 1.79, 2.79], [0.59, 0.4, 11.21], [2.63, 3.69, 11.34], [2.31, 8.99, 13.68], [9.63, 9.9, 10.41], [2.8, 1.27, 8.4], [6.13, 11.34, 8.26], [13.67, 0.18, 2.75], [8.43, 7.79, 0.62], [7.02, 4.73, 6.48], [9.3, 1.62, 12.3], [6.85, 11.94, 11.88], [5.67, 1.6, 13.38], [2.44, 12.04, 7.85], [11.3, 8.47, 3.62], [6.84, 6.95, 9.11], [13.92, 9.39, 8.21], [3.99, 4.42, 4.76], [0.84, 6.85, 11.01], [2.26, 11.47, 2.13], [6.32, 7.66, 3.77]]}}, "density": {"method": "The volume that VASP's r²SCAN+rVV10 gave after the learned potential's quench.", "known_error": "It was about 4% under the measured density in 32 chalcogenide glasses and films.", "g_per_cm3": 4.93}, "thermal_conductivity": {"method": "Calculated by the harmonic theory of Allen and Feldman, in r²SCAN+rVV10 without spin, by our plane-wave PAW DFT code. That relaxed the cell's atoms again at its volume, to 0.003 eV/Å, and found its force constants by perturbation theory, at 300 eV and Γ. They were interpolated to 4×4×4 wavevectors, with the long-ranged forces of the Born charges. A mode's diffusivity sums its couplings to the others by the heat flux, and we gave that sum's delta function a Gaussian's standard deviation of 0.38 meV, which is four spacings of the lower half of the modes. The modes have Bose–Einstein statistics, and the structure is frozen at every temperature. Anharmonicity, the long free paths of sound waves, any electrons' heat and a film's interfaces are left out.", "known_error": "It usually reads low, and it failed its check on changes. For about 35 chalcogenide glasses and films at room temperature, it gave a median of about 0.75 of the measured value, and 0.6 to 1.15 for eight in ten. Most bulk selenides read about 0.7, as did Ge₂Sb₂Te₅, the best-measured film, while one laboratory's films and two Te-rich glasses mostly read high. It followed the changes among bulk Ge–Ga–Se glasses, but among like tellurides it did worse than assuming none. Other temperatures are unchecked, and many such glasses soften or crystallise below 600 K.", "at_300_k_w_per_m_k": 0.155, "along_x_y_and_z_at_300_k_w_per_m_k": [0.151, 0.148, 0.165], "by_temperature_w_per_m_k": {"100 K": 0.14, "150 K": 0.149, "200 K": 0.152, "250 K": 0.154, "300 K": 0.155, "400 K": 0.156, "500 K": 0.156, "600 K": 0.156}}, "dielectric_response": {"method": "Perturbation theory in r²SCAN+rVV10 by our DFT code, on one shifted k-point, with the ions' part from the harmonic modes at Γ. One soft mode can dominate that part in a cell.", "known_error": "These weren't checked against measurements, and defect levels in a quenched cell's gap can inflate them. In 99 chalcogenide cells the electronic constant was a median 6% above that of a method in VASP, and the static one 9%. In this cell, the program warned that the k-points may be too few for this response.", "electronic_dielectric_constant": 9.89, "static_dielectric_constant": 18.3, "mean_born_charges_e": {"Ge": 2.02, "Sb": 2.25, "Se": -1.81}}, "run_times": ["r²SCAN+rVV10 relaxation, perturbation theory with a field and Allen–Feldman sums in our DFT code (96 atoms): 1,029 s on 16 vCPUs (AMD EPYC)."]}